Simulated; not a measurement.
{"formula": "YAgSe2", "space_group": "P2_12_12_1", "property": "point defect", "of": {"defect": "Sr on Ag's site"}, "method": {"name": "HSE06 supercell at one k-point, with the atoms held where r²SCAN left them after a search in PBEsol, and corrected for its size", "program": "VASP 6.6.1, with our DFT code for the band gap and the permittivities, and pydefect 0.10.1 for the correction"}, "notes": ["Charges from +1 to −1 were calculated, in a supercell of 64 atoms whose images lie 10.9 Å apart. There, at one mean-value k-point, away from Γ, VASP relaxed eleven defect structures with PBEsol, and then, with r²SCAN, the best at each charge that the defect held. A relaxation stops, often at its first step in the second functional, once it is predicted to gain under 4 meV more in the first or 8 meV in the second, and that gain is counted. One that runs out of steps may have up to 50 meV left. The size correction (after Kumagai and Oba) uses a static permittivity of 14.6 to 17.3 by axis.", "Only the nearest neighbours are listed, so longer bonds may be left out.", "A shallow level's depth isn't the hybrid's own, since the model takes its mass and permittivity from the study in r²SCAN.", "The remaining notes are on the crystal's structure and ground state.", "A real form can lie above another if it is made at high pressure or temperature. DFT can also misrank two forms, as r²SCAN puts rutile above anatase, and hcp Co above bcc.", "r²SCAN puts Cu's and Ag's filled d levels too high, so such a compound's gap is typically 0.6 to 1.1 eV too narrow, and can close."], "caution": "Some of these results are doubtful; see the notes after them.", "structure": {"cell": {"a": 4.243, "b": 6.821, "c": 13.787}, "sites": [["Ag", "4a", 0.005, 0.2051, 0.3743], ["Y", "4a", 0.2302, 0.7055, 0.3725], ["Se", "4a", 0.2305, 0.5905, 0.7262], ["Se", "4a", 0.2349, 0.991, 0.5258]], "relaxed_in": "r²SCAN", "starting_structure": "a calculated one from the Materials Project"}, "values": {"host_band_gap_eV": 2.06, "stable_charges": [1, 0], "transition_levels": [{"charges": "+1/0", "above_valence_band_eV": 2.01, "below_conduction_band_eV": 0.05, "kind": "shallow donor"}]}, "ground_state": {"method": "r²SCAN", "program": "our DFT code", "energy_above_hull_meV_per_atom": 10, "magnetic_order": "none"}, "notes_on_the_results": {"notes": ["VASP then ran HSE06 on three of the defect's structures and on the perfect cell, with the atoms held. Those are the states that were stable in r²SCAN or might become so, and the hybrid hasn't tested any other charge. The valence-band top is the perfect cell's highest level, moved by r²SCAN's step from its k-point to the true top, and the gap of 2.1 eV is HSE06's by our DFT code.", "As the Fermi level rises through the gap, the defect's charge goes from +1 to 0. (+1/0) is shallow: no deeper state of its electron was found, and a hydrogen-like model with a calculated band mass of 0.96 free-electron masses binds it by roughly 0.05 eV. No negative state was found to be stable in the gap.", "Counting from the valence-band top, the study from r²SCAN's energies, in the same gap, has (+1/0) shallow, about 0.05 eV from the conduction-band bottom by a hydrogen-like model.", "At a charge of +1, it has 6 Se at 2.82 to 3.40 Å, where Ag had 4 Se at 2.71 to 2.74 Å, and lies 0.9 Å off the site.", "At a charge of −1 the extra electrons spread widely from each of the search's usual starting structures that settled in PBEsol, whose conduction band lies too low. So four distorted starting structures were relaxed again at a k-point where that band lies 0.08 eV higher. None gave a settled structure with those electrons localised in the gap. A DX centre isn't ruled out.", "The remaining notes are on the crystal's structure and ground state.", "The crystal lies 10 meV per atom above another structure of this formula, one built by analogy with a form of YAgTe₂, in space group P-42_1m."], "on_the_method": {"known_error": "Twenty donors' levels were 0.13 eV from measured ones on average, but the eight deeper than 0.1 eV were 0.3 off and the worst 1.2."}}, "run_times": {"this_property": ["Our DFT code, r²SCAN single point (16 atoms, 24 k-points): 18 s on 4 vCPUs (AMD EPYC).", "Our DFT code, HSE06 single point with band energies (16 atoms, 24 k-points, bands at 2 k-points): 3.4 min on 16 vCPUs (AMD EPYC).", "Our DFT code, r²SCAN single point with band energies (16 atoms, 64 k-points, bands at 4 k-points): 32 s on 4 vCPUs (AMD EPYC).", "Our DFT code, r²SCAN DFPT Γ-point phonons, permittivity and Born charges with their ground state (16 atoms, 48 k-points, further k-points of its own for the field's response): 3.0 min on 16 vCPUs (AMD EPYC).", "pydefect, finite-size charge corrections, 10 runs: 2 to 3 s each on 4 vCPUs (AMD EPYC), summing to 22 s.", "Its runs, timed or not, include those on the perfect crystal, and the semilocal search for the defect's structures."]}}